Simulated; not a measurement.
{"formula": "SrGeWO6", "space_group": "P312", "property": "Bader charges", "method": {"name": "r²SCAN, with Bader's analysis of the density", "program": "our DFT code", "known_error": "In our tests on over 100 crystals, our DFT code's and VASP's mean charges of an element differed by 0.01 e in the median, and by about 0.3 e at most, in perchlorates, where our DFT code's match a calculation with all the electrons."}, "notes": ["A Bader charge is not an oxidation state: in a salt it's usually smaller, and in an alloy it also counts how the atoms share the space.", "Our own script averages the atoms' charges, and gives any maximum of the density on a bond between two like atoms of a non-metal or metalloid to those atoms.", "The values leave out spin–orbit coupling.", "The remaining notes are on the crystal's structure and ground state.", "In a wide-gap oxide of Ti, V, Nb, Ta, Mo or W, the gap in r²SCAN is typically 0 to 15% below the measured edge of absorption, by our tests."], "structure": {"cell": {"a": 5.102, "c": 5.355}, "sites": [["Sr", "1a", 0, 0, 0], ["Ge", "1d", "1/3", "2/3", 0.5], ["W", "1f", "2/3", "1/3", 0.5], ["O", "6l", 0.0035, 0.3885, 0.6994]], "relaxed_in": "r²SCAN", "starting_structure": "a calculated one from the Open Quantum Materials Database"}, "values": {"mean_charges_e": {"Sr": 1.72, "Ge": 2.55, "W": 3.15, "O": -1.24}, "mean_basin_volumes_Å3": {"Sr": 17.6, "Ge": 6.1, "W": 8.7, "O": 14.7}}, "ground_state": {"method": "r²SCAN", "program": "our DFT code", "energy_above_hull_meV_per_atom": 90, "magnetic_order": "none"}, "run_times": {"this_property": ["Our DFT code, r²SCAN single point with Bader charges (9 atoms, 448 k-points): 15 s on 4 vCPUs (AMD EPYC)."]}}